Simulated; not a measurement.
{"formula": "Y3Ni7Al2", "space_group": "R-3m", "property": "plasma frequency and Fermi velocity", "method": {"name": "r²SCAN", "program": "The DFT code and BoltzTraP2 26.3.1", "known_error": "In our tests on 28 metals, its plasma frequencies missed the measured ones by 13% in the median and were mostly too high, most of all in the magnets Fe and FeSn, at 1.7 and 2.6 times the measured."}, "notes": ["BoltzTraP2 interpolated the bands from 396 irreducible k-points. The sums over the Fermi surface are at 300 K, without spin–orbit coupling. The plasma frequency is Drude's, unscreened. All electrons are taken to have one mean free path λ, which isn't calculated. Correlations that make electrons heavier are left out."], "values": {"plasma_frequency_eV": 3.52, "rms_fermi_velocity_1e5_m_per_s": 3.23, "resistivity_times_mean_free_path_1e-16_ohm_m2": 13.7, "lowest_plasma_frequency_eV": 2.73, "highest_plasma_frequency_eV": 4.71, "resistivity_times_mean_free_path_along_best_axis_1e-16_ohm_m2": 8.26, "resistivity_times_mean_free_path_along_worst_axis_1e-16_ohm_m2": 20.4}, "structure": {"cell": {"a": 5.126, "c": 23.532}, "sites": [["Y", "3a", 0, 0, 0], ["Y", "6c", 0, 0, 0.1404], ["Ni", "3b", 0, 0, 0.5], ["Ni", "18h", 0.1645, 0.8355, 0.4151], ["Al", "6c", 0, 0, 0.3322]], "relaxed_in": "r²SCAN", "starting_structure": "a calculated one from the Alexandria database"}, "ground_state": {"method": "r²SCAN", "program": "dft", "energy_above_hull_meV_per_atom": 19, "magnetic_order": "none"}, "notes_on_the_results": {"notes": ["The plasma frequency is 2.73 eV in the ab plane and 4.71 along c, with a root mean square of 3.52. On their own k-mesh, these sums have 0.67 states per eV and atom at the Fermi level.", "The resistivity times λ is 20.4 × 10⁻¹⁶ Ω m² in the ab plane and 8.26 along c, with a harmonic mean of 13.7."]}, "run_times": {"this_property": ["r²SCAN single point with band energies (12 atoms, 256 k-points, bands at 58 k-points): 18 s on 4 vCPUs (AMD EPYC).", "r²SCAN single point with band energies, 4 runs (12 atoms, 256 k-points): from 13 s (bands at 132 k-points) to 26 s (bands at 320 k-points) on 16 vCPUs, summing to 77 s.", "BoltzTraP2, band interpolation and Boltzmann transport, 3 runs (12 atoms, 12 bands): from 4 s (58 irreducible k-points) to 5 s (396 irreducible k-points) on 4 vCPUs (AMD EPYC), summing to 13 s.", "Together these used 23 vCPU-minutes."]}}